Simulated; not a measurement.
{"formula": "Fe2O3", "space_group": "R-3c", "property": "the elastic constants, and the bulk, shear and Young's moduli", "method": {"name": "small strains, starting from the crystal as relaxed in r²SCAN+U (U = 2.5 eV on Fe)", "program": "our DFT code", "run_in": "r²SCAN+U", "as_run": ["Our DFT code strained the relaxed crystal, in r²SCAN+U."], "in_general": "The cell is strained slightly along each independent direction, its atoms are relaxed, and the elastic constants are read from the stresses, in the ground state's own method and magnetic order. The moduli are Hill's means for a dense polycrystal at 0 K. They say how a perfect crystal gives at first, and nothing of when it yields or breaks. Our DFT code, VASP or ABINIT gives the forces and stresses, and our own scripts fit the constants to them. Outside our DFT code they also relax the atoms, and they correct VASP's stress for its cutoff."}, "notes": ["Our DFT code strained the relaxed crystal, in r²SCAN+U."], "structure": {"cell": {"a": 5.048, "c": 13.785}, "sites": [["Fe", "12c", 0, 0, 0.145], ["O", "18e", 0.3055, 0, 0.25]], "relaxed_in": "r²SCAN+U (U = 2.5 eV on Fe)", "starting_structure": "a measured one from the Crystallography Open Database"}, "values": {"bulk_modulus_in_GPa": 215, "shear_modulus_in_GPa": 93, "Young's_modulus_in_GPa": 243}, "notes_on_the_results": {"notes": ["Elastic constants in GPa (atoms relaxed under strains of about 1%, x along a and y in the plane of a and b): C₁₁ = 360, C₁₂ = 170, C₁₃ = 142, C₃₃ = 319, C₄₄ = 89.3, C₁₄ = 13.5.", "A polycrystal, by Hill's mean: bulk modulus 215 GPa, shear modulus 92.8 GPa, Young's modulus 243 GPa, Poisson's ratio 0.31."]}, "run_times": {"this_calculation": ["Our DFT code, r²SCAN+U relaxation in a fixed cell for the elastic constants, 5 runs (10 atoms, 6×6×6 k-mesh, spin-polarised): from 12 s (1 step) to 3.1 min (4 steps) on 4 vCPUs, summing to 6.3 min."]}}